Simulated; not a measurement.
{"formula": "NaSnMoF6", "space_group": "P-31c", "property": "refractive index and optical absorption", "method": {"name": "r²SCAN+U by independent particles, moved to HSE06's gap, without excitons, local fields, phonons or spin–orbit coupling", "program": "dft", "known_error": "We have no test on magnets, and in our tests on 54 other crystals with direct gaps over 1.2 eV, it missed the refractive index measured below the gap by 3% on average."}, "notes": ["In a magnet one shift for all transitions is crude, and those within an ion's own shell, which colour many such crystals, are missing.", "Spin–orbit coupling, which is left out, may change the gap and this spectrum.", "The onsets share the error of HSE06's gap. In our one test on a magnet of a 4d or 5d metal HSE06's gap was about 2 eV wider than the measured one, and in 44 magnetic insulators of 3d metals it missed by 0.7 eV on average.", "The remaining notes are on the crystal's structure and ground state.", "The gap in r²SCAN+U may be too narrow, but a U on Mo or W can also open a gap in a crystal that is really a metal.", "r²SCAN+U can choose the wrong magnetic order, or give one to a crystal that really has none."], "caution": "The crystal's structure or ground state is in some doubt; see the notes after the results.", "structure": {"cell": {"a": 5.719, "c": 9.827}, "sites": [["Na", "2c", "1/3", "2/3", 0.25], ["Sn", "2b", 0, 0, 0], ["Mo", "2d", "2/3", "1/3", 0.25], ["F", "12i", 0.027, 0.3637, 0.636]], "relaxed_in": "r²SCAN+U (U = 2.7 eV on Mo)", "starting_structure": "a calculated one from the Alexandria database"}, "values": {"refractive_index_at_long_wavelengths": 1.69, "electronic_permittivity": 2.84, "refractive_index_at_589_nm": 1.73, "birefringence_at_long_wavelengths": 0.004, "birefringence_at_589_nm": 0.0, "abbe_number": 22, "onset_of_direct_absorption_at_1_per_μm_eV": 3.98, "onset_above_band_gap_eV": 0.23, "onset_of_direct_absorption_at_10_per_μm_eV": 4.48, "direct_absorption_at_589_nm_per_μm": 0, "efficiency_of_an_ideal_solar_cell_0.5_μm_thick_by_direct_absorption_percent": 0.1}, "ground_state": {"method": "r²SCAN+U", "program": "dft", "energy_above_hull_meV_per_atom": 53, "magnetic_order": "ferromagnetic", "kind_of_order_is_decided_in_this_method": false}, "notes_on_the_results": {"notes": ["Every transition is moved up by 0.11 eV, which makes the least direct gap 3.88 eV, as in HSE06. The band gap in HSE06 is 3.75 eV, and without phonons nothing is absorbed between the two.", "The transition across r²SCAN+U's least direct gap, at M, is weak: its Kane energy 2|p|²/m is 0.26 eV, as a mean over polarisations (0.39 across c and 0.00 along c). The first transition at that point whose mean Kane energy is 1 eV or more lies 1.15 eV higher.", "Some polarisation reaches 1 per μm at 3.95 eV, and at 4.05 eV all of them do, a spread of 0.10 eV. By axis, it is first reached at 3.95 eV across c and 4.05 eV along c.", "Up to 11 eV, the mean ε₂, smoothed by 0.1 eV, has peaks of 3.5 at 5.8 eV and 3.6 at 8.9 eV.", "The remaining notes are on the crystal's structure and ground state.", "The magnetic order is undecided, since the lowest states are too close to rank with confidence.", "The gap depends on the order: in r²SCAN+U and on the same k-points, another state, with opposed spins and no net moment, has a gap that is 0.26 eV wider."]}, "run_times": {"this_property": ["HSE06 single point with band energies (18 atoms, 32 k-points, bands at 2 k-points, spin-polarised): 68 s on 16 vCPUs (Intel Xeon).", "PBEsol+U single point (18 atoms, 12 k-points, spin-polarised): 7 s on 4 vCPUs (Intel Xeon).", "HSE06 single point (18 atoms, 32 k-points, spin-polarised): 46 s on 16 vCPUs (Intel Xeon).", "r²SCAN+U single point with independent-particle optics (18 atoms, 196 k-points, 150 bands, k·p interpolation between the k-points, spin-polarised): 21 s on 16 vCPUs (AMD EPYC).", "r²SCAN+U single point with independent-particle optics (18 atoms, 196 k-points, 1 k-point for the optics, 43 empty bands, spin-polarised): 37 s on 16 vCPUs (Intel Xeon).", "Together these used 46 vCPU-minutes."]}}